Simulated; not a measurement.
{"formula": "CaTi3O7", "space_group": "Pnma", "property": "relaxed structure and formation energy", "method": {"name": "r²SCAN", "program": "dft", "known_error": "On oxides and halides in our tests, it missed measured formation enthalpies by 0.07 eV per atom and volumes by 1% on average. Its competing phases and elements may have used any of our builds. Put on one zero, their energies agreed within 0.13 meV per atom in nine of ten, but about one magnetic run in fifty ended in another state."}, "notes": ["The hull is built from a list of measured and predicted phases of these elements, in the same method. Most of those were relaxed by a learned potential and then loosely by DFT, which in a few left the potential's cell as it was.", "In our tests the cohesive energies of 22 transition metals missed by 0.4 eV per atom on average, and a compound carries its elements' errors in proportion.", "A label such as Ti1 counts that element's sites, in the structure's order.", "The formation energy is relative to fcc Ca, ω-Ti (lower in r²SCAN than its usual form) and O₂ molecules.", "Our list of phases has no other structure of this formula, so none was compared.", "The relaxed crystal is itself among the listed phases, one from the Materials Project.", "In a wide-gap oxide of Ti, V, Nb, Ta, Mo or W, the gap in r²SCAN is typically 0 to 15% below the measured edge of absorption, by our tests."], "structure": {"cell": {"a": 10.282, "b": 10.553, "c": 5.375}, "sites": [["Ca", "4c", 0.0783, 0.25, 0.1924], ["Ti", "4c", 0.2939, 0.25, 0.7075], ["Ti", "8d", 0.1859, 0.5211, 0.7163], ["O", "4c", 0.4564, 0.25, 0.6892], ["O", "8d", 0.0314, 0.5667, 0.7351], ["O", "8d", 0.227, 0.1209, 0.4741], ["O", "8d", 0.2326, 0.1206, 0.9516]], "relaxed_in": "r²SCAN", "before_relaxation": {"source": "a calculated one from the Materials Project", "space_group": "Pnma", "cell": {"a": 10.948, "b": 10.582, "c": 5.444}, "sites": [["Ca", "4c", 0.0674, 0.25, 0.1741], ["Ti", "4c", 0.2816, 0.25, 0.6896], ["Ti", "8d", 0.1927, 0.5267, 0.6988], ["O", "4c", 0.4353, 0.25, 0.6686], ["O", "8d", 0.0484, 0.5801, 0.7174], ["O", "8d", 0.2191, 0.1192, 0.4574], ["O", "8d", 0.2238, 0.1199, 0.934]]}}, "values": {"formation_energy_eV_per_atom": -3.294, "energy_above_hull_meV_per_atom": 92, "cohesive_energy_eV_per_atom": 6.57, "band_gap_eV": 3.32, "gap_is_direct": true, "least_direct_gap_eV": 3.32, "density_g_per_cm3": 3.37, "volume_Å3_per_atom": 13.26, "magnetic_order": "none", "dimensions_of_bonding": 3, "is_polar": false, "nearest_neighbours_Å": {"Ti–O": 1.66, "Ca–O": 2.27}, "neighbours": {"Ca": "7 O at 2.27 to 2.55 Å", "Ti1 and Ti2": "5 O (1 at 1.66 to 1.67 and 4 at 1.96 to 2.03 Å) [TiO₅ square pyramid]", "O1 and O2": "1 Ti at 1.66 to 1.67 Å and 1 Ca at 2.27 to 2.40 Å", "O3 and O4": "3 Ti at 1.96 to 2.03 Å and 1 Ca at 2.46 to 2.55 Å"}, "shortest_distances_of_other_pairs_Å": {"Ti–Ti": 3.03, "Ca–Ti": 3.42}, "lowest_mixture_of_other_formulas": [{"formula": "CaTi2O5", "space_group": "Pbam", "share_of_atoms": 0.727, "formation_energy_eV_per_atom": -3.408, "structure_is_by_analogy": true}, {"formula": "TiO2", "space_group": "I4_1/amd", "share_of_atoms": 0.273, "formation_energy_eV_per_atom": -3.326, "structure_is_from": "the Materials Project"}], "energy_above_that_mixture_meV_per_atom": 92}, "notes_on_the_results": {"notes": ["DFT reaches this structure both by itself and after a learned potential has taken the relaxation's first steps. No distortion of lower symmetry was looked for, except any that an order of spins or orbitals brings, so the crystal may be unstable against one.", "Through its 7 O, Ca shares edges with 4 Ti, and corners with 7 Ti. Through its 5 O, Ti1 shares edges with 2 Ca and 2 Ti, and corners with 1 Ca and 4 Ti (Ti–O–Ti 131 to 135°). Through its 5 O, Ti2 shares edges with 1 Ca and 3 Ti, and corners with 3 Ca and 2 Ti (Ti–O–Ti 131 to 135°).", "The TiO₂ in the mixture lies 14 meV per atom below its usual form, which is in space group P4_2/mnm (COD 9001681).", "No moments survive from a start with parallel spins.", "The band gap is direct, at the zone-boundary point k = (0.5, 0, 0). The conduction bands are as low at Γ, to within 0.01 eV. Here k is in the reciprocal axes of the conventional cell."]}, "run_times": {"relaxation_and_ground_state": ["The learned potential PET-MAD, first guess at the structure, which DFT may not use (44 atoms): 22 s on 4 vCPUs (AMD EPYC).", "r²SCAN single point, 2 runs (44 atoms, 24 k-points, spin-polarised): 13 to 17 s each on 16 vCPUs (AMD EPYC).", "r²SCAN single point (44 atoms, 72 k-points): 46 s on 4 vCPUs (Intel Xeon 6975P-C).", "r²SCAN relaxation, 3 runs (44 atoms): from 15 s (12 k-points, 2 steps) to 77 s (24 k-points, 7 steps) on 4 vCPUs, summing to 2.0 min.", "r²SCAN single point with band energies, 2 runs (44 atoms, 24 k-points): 28 s (bands at 16 k-points) and 5.2 min (bands at 55 k-points) on 4 vCPUs (AMD EPYC).", "Together these used 43 vCPU-minutes."]}}